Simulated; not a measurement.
{"formula": "BaAuGa", "space_group": "P2_13", "property": "electron–phonon coupling and superconductivity", "method": {"name": "Harmonic phonons and their coupling to the electrons by linear response in r²SCAN, without spin–orbit coupling, and then the isotropic Eliashberg equations, with an assumed μ* of 0.13, the conventional value (arXiv:cond-mat/9604124), which we take at the phonons' root mean square energy", "program": "dft", "known_error": "In our tests on 39 superconductors it gave 0.3 to 5.5 times the measured transition temperature, and typically 1.3 times, on 20 its λ was typically 1.5 times the value inferred from experiment, and a few metals that hardly superconduct, or don't, got transitions of up to 12 K."}, "notes": ["The mesh of phonons stands for a supercell 12 Å wide. The electrons' smearing of 0.4 eV, with which the phonons were calculated, can hide a weak charge-density wave. For the sums over the Fermi surface, the phonons and their coupling were interpolated onto a much denser mesh.", "Spin–orbit coupling is left out, which may matter with Au.", "A transition temperature of zero means that none was found down to 0.1 K."], "caution": "Some of these results are doubtful; see the notes after them.", "values": {"electron_phonon_coupling_lambda": 0.19, "lambda_by_the_element_that_moves": {"Ba": 0.06, "Au": 0.07, "Ga": 0.05}, "three_lowest_branches_share_of_lambda_percent": 16, "most_strongly_coupled_share_of_the_zone_that_gives_half_of_lambda_percent": 36, "superconducting_temperature_K": 0.0, "superconducting_temperature_at_other_mu_star_K": {"0.10": 0, "0.16": 0}, "superconducting_temperature_anisotropic_K": 0.0, "sommerfeld_coefficient_with_phonon_enhancement_mJ_per_K2_per_mol_of_formula_units": 1.9, "states_of_both_spins_at_fermi_level_per_eV_per_atom": 0.22, "plasma_energy_eV": 1.9, "root_mean_square_fermi_speed_1e6_m_per_s": 0.42, "coupling_weighted_logarithmic_mean_phonon_energy_meV": 8.6, "coupling_weighted_root_mean_square_phonon_energy_meV": 12, "lambda_times_mean_square_phonon_energy_meV2": 25, "phonon_energy_below_which_half_of_lambda_lies_meV": 9.2, "highest_phonon_energy_meV": 25}, "structure": {"cell": {"a": 6.969}, "sites": [["Ba", "4a", 0.1133, 0.1133, 0.1133], ["Au", "4a", 0.8359, 0.8359, 0.8359], ["Ga", "4a", 0.4119, 0.4119, 0.4119]], "relaxed_in": "r²SCAN", "starting_structure": "a calculated one from the Materials Cloud three-dimensional crystals database, as copied in the data set Massive Atomic Diversity"}, "ground_state": {"method": "r²SCAN", "program": "dft", "energy_above_hull_meV_per_atom": 0, "magnetic_order": "none"}, "notes_on_the_results": {"notes": ["With an eighth of the points on the mesh for the Fermi surface, λ comes out 1% lower. The full mesh's density of states is within 3% of the converged one. The phonons' own mesh wasn't refined. At q = (0.5, 0, 0) and q = (0.5, 0.5, 0.5) in the reciprocal axes of the cell that is given, where a distortion would double the primitive cell, the phonons are merely interpolated, so an instability there could be missed."]}, "run_times": {"this_property": ["r²SCAN single point, 2 runs (12 atoms): 9 s (32 k-points) and 29 s (250 k-points) on 4 vCPUs (AMD EPYC).", "r²SCAN relaxation (12 atoms, 108 k-points, 2 steps): 7 s on 16 vCPUs (AMD EPYC).", "r²SCAN DFPT electron–phonon coupling with its ground state, Boltzmann resistivity and Eliashberg equations (12 atoms, 108 k-points, 4-point q-mesh, 2,048-point fine k- and q-mesh): 48 min on 60 vCPUs (Intel Xeon).", "Together these used 48 vCPU-hours."]}}